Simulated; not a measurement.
{"formula": "CaGa6", "space_group": "P4/mmm", "property": "optical response and colour of a metal", "method": {"name": "r²SCAN", "program": "dft", "known_error": "In our tests on 21 metals, its reflectance near 633 nm missed the measured one by 4 percentage points in the median, but by 19 to 28 in copper, TiN and AuAl₂, and in an earlier test by 38 in VN."}, "notes": ["The spectrum is that of independent particles, without local fields or spin–orbit coupling. The free electrons' damping isn't calculated, but taken as 0.1 eV. The transitions between bands are smeared by 0.1 eV, and their lifetimes, which would smooth peaks and dips, are left out.", "A reflectance is a flat surface's at normal incidence, and the colour is that of its mirror reflection in daylight. They and ε are means over polarisations. The film is free-standing and has that mean ε, and the sunlight is AM1.5G. The sphere is far smaller than the wavelength, and a value for a range is a mean over photon energy. The dip is the lowest clear local minimum from 390 to 750 nm, and its place is only rough.", "The lowest plasmon is taken as the first energy at which ε₁ rises through zero with an ε₂ under 2, or under 5 if that zero is sharp. The strongest peak of energy loss can lie far higher. Over 8 eV ε₁ often grazes zero, so the plasmon can be many eV wide, and another zero could have counted. Its energy hasn't been tested against measurement."], "structure": {"cell": {"a": 4.263, "c": 7.665}, "sites": [["Ca", "1a", 0, 0, 0], ["Ga", "2h", 0.5, 0.5, 0.1598], ["Ga", "4i", 0, 0.5, 0.3402]], "relaxed_in": "r²SCAN", "starting_structure": "a guess, made by putting other elements into another crystal's structure, and relaxing or resizing it with learned potentials"}, "values": {"unscreened_plasma_energy_of_free_electrons_eV": 5.43, "least_unscreened_plasma_energy_over_polarisations_eV": 3.12, "polarisation_of_plasmon_and_onset": "across c", "lowest_plasmon_eV": 13.62, "interband_onset_eV": null, "reflectance_percent": {"450 nm": 64, "550 nm": 65, "633 nm": 65, "650 nm": 64}, "permittivity_at_633_nm": {"ε1": -1.2, "ε2": 35}, "dip_in_reflectance": {"wavelength_nm": 480, "reflectance_percent": 61}, "interband_ε2": {"0.5 eV": 21, "0.75 eV": 18, "1 eV": 17, "1.25 eV": 25, "1.5 eV": 41, "2 eV": 34, "3 eV": 23, "5 eV": 5.5}, "plasmonic_quality_−ε1/ε2_at_633_nm": 0.03, "colour_CIELAB": {"L*": 84, "a*": 1, "b*": 1, "C*": 1}, "sunlight_absorbed_by_an_opaque_piece_percent": 37, "daylight_through_a_10_nm_film_percent": 14, "width_of_hyperbolic_range_eV": 0.0, "absorption_of_a_small_sphere_in_water_um2_per_um3": {"400 to 700 nm": 9.5, "700 to 1350 nm": 3.5}, "mean_interband_ε2_from_800_to_2500_nm": 24}, "ground_state": {"method": "r²SCAN", "program": "dft", "energy_above_hull_meV_per_atom": 14, "magnetic_order": "none"}, "notes_on_the_results": {"notes": ["The free electrons' plasma energy is 5.43 eV (6.3 across c and 3.1 along c). The plasmon is given for light polarised across c, where the crystal conducts best. That polarisation's ε₁ first rises through zero at 1.08 eV, but with an ε₂ of 25 that is too damped to count as a plasmon. The lowest zero that is sharp, or has little loss, is the plasmon at 13.62 eV.", "Up to 8 eV, the mean ε₂ of the transitions between bands has a local peak of 42 at 1.5 eV. For light polarised across c, the ε₂ of the transitions between bands is already over 1 at 0.3 eV, the lowest energy that is looked at, so no onset is given. A clear window, in which it stays under 1 just above the plasmon, is looked for only where the plasmon lies under 5 eV.", "At 633 nm, by axis, ε is −10 + 35i across c and 17 + 36i along c. Depending on the polarisation, it reflects 68% across c and 58% along c, a contrast of 9 points by the unrounded values.", "The absorption of a small sphere of it in water has no strong, clear peak between 0.5 and 5 eV, but rises to 73 μm² per μm³ by 5 eV. The sphere's plasmon needs ε₁ near −3.5 and a small ε₂.", "From 1.50 eV to 2.74 eV, ε₁ is negative for one polarisation and positive for another, and that is the widest of several such stretches. But to count as hyperbolic it has to be larger in size than ε₂ in both, and no such range is 0.05 eV wide. Within that stretch it comes nearest at 2.05 eV, where ε is −12 + 32i across c and 14 + 35i along c."]}, "run_times": {"this_property": ["r²SCAN single point with independent-particle optics (7 atoms, 392 k-points, 196-point k-mesh for the optics, 91 bands, k·p interpolation between the k-points): 39 s on 4 vCPUs (AMD EPYC)."]}}